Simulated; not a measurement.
{"formula": "YSi3", "space_group": "I4/mmm", "property": "electric field gradients and quadrupole couplings", "method": {"name": "r²SCAN", "program": "dft", "known_error": "In our tests on 74 crystals, 83 quadrupole couplings of various elements lay typically 10% from the measured ones, and within 25% four times in five, though small ones can be far off."}, "notes": ["The gradients are for atoms at rest. Vzz is the tensor's principal value of largest size. A site's number counts its element's sites in the structure's order.", "The remaining notes are on the crystal's structure and ground state.", "A real form can lie above another if it is made at high pressure or temperature. DFT can also misrank two forms, as r²SCAN puts rutile above anatase, and hcp Co above bcc."], "caution": "Some of these results are doubtful; see the notes after them.", "structure": {"cell": {"a": 7.212, "c": 10.865}, "sites": [["Y", "4d", 0, 0.5, 0.25], ["Y", "4e", 0, 0, 0.1707], ["Si", "8i", 0.3287, 0, 0], ["Si", "16m", 0.187, 0.187, 0.3896]], "relaxed_in": "r²SCAN", "starting_structure": "a calculated one from the Materials Project"}, "values": {"sites": {"Y1": {"Vzz_1e21_V_per_m2": -2.45, "asymmetry": 0.0}, "Y2": {"Vzz_1e21_V_per_m2": -2.88, "asymmetry": 0.0}, "Si1": {"Vzz_1e21_V_per_m2": 2.44, "asymmetry": 0.04, "Vzz_axis": "at right angles to c"}, "Si2": {"Vzz_1e21_V_per_m2": -1.69, "asymmetry": 0.88, "Vzz_axis": "towards a neighbouring Si"}}}, "ground_state": {"method": "r²SCAN", "program": "dft", "energy_above_hull_meV_per_atom": 161, "magnetic_order": "none"}, "notes_on_the_results": {"notes": ["By Löwdin's projections, Si1's p orbital along the axis of Vzz holds 0.83 electrons, and the two across it 0.99 each on average; Si2's p orbital along the axis of Vzz holds 0.96 electrons, and the two across it 0.91 each on average. These counts move charge from anions to cations, so they compare only between sites with like neighbours, and to about 0.03 electron. So small an imbalance says little about the gradient.", "At Y1 and Y2, a coarser mesh of k-points may change the gradient by up to a quarter, or by 0.04 × 10²¹ V/m² where it is small.", "Where the asymmetry is near 1, Vzz's sign and axis say little.", "The remaining notes are on the crystal's structure and ground state.", "Another structure of this formula, one built by analogy with a form of YGe₃, in space group Cmcm, lies 19 meV per atom below the crystal."]}, "run_times": {"this_property": ["r²SCAN single point with electric field gradients (16 atoms, 9×9×9 k-mesh): 8 s on 16 vCPUs (Intel Xeon).", "r²SCAN single point with electric field gradients (16 atoms, 7×7×7 k-mesh): 11 s on 4 vCPUs (AMD EPYC).", "r²SCAN single point (16 atoms, 7×7×7 k-mesh): 17 s on 4 vCPUs (AMD EPYC).", "Together these used 4.0 vCPU-minutes."]}}